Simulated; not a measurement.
{"material": "amorphous Ta₇₃Hf₂₁Lu₆ oxide", "family": "amorphous high-κ oxides", "design": {"base": "Ta", "second": "Hf", "second_percent": 21, "third": "Lu", "third_percent": 6, "fourth": null, "fourth_percent": 0, "nitrogen": 0}, "nominal_atomic_percent": {"Hf": 6.3, "Lu": 1.8, "O": 70.01, "Ta": 21.89}, "method": "One cell of this glass, which learned potentials quenched from the melt and DFT then relaxed. One cell's values scatter about the glass's. Springs kept the hot anions from pairing. So fast a quench leaves more disorder than a real glass has, and the composition may really crystallise or unmix. VASP then calculated the cells in r²SCAN+rVV10 at one k-point, without spin. A cell counts as relaxed if no force is over 0.15 eV/Å. A learned potential proposes how the ions follow a strain or a field, and directions in which it slides are pinned. That can leave one cell's modulus a fifth too high. The moduli are Voigt's averages, an upper bound. Neighbours are counted within 1.32 times the cation's usual distance to its three nearest anions, and their means are over the cations. The mean bond length averages each kind of bond's median. The formation energy is from the elements' crystals and molecules, whose runs had their own cutoff and k-meshes, with no correction. The electrons' responses are plain r²SCAN's. The spectrum is of independent electrons on a finer mesh, with the empty bands raised by HSE06's shift. Tauc's line is fitted where α is 30,000 to 200,000 per cm, and no gap is given where it ends well below the cells' lowest transitions. The index is at 633 nm, from ε∞ in a finite field, with that spectrum's dispersion.", "check_against_measurements": {"summary": "Against measurements on dense films and bulk glasses of oxides and oxynitrides, this method's mean error, and its root-mean-square error in a change, were: density 1% low and 5% (45 cases); Young's modulus 18% low and 21% (29 cases); index 1% high and 3% (34 cases); dielectric constant κ 3% low and 37% (76 cases); Tauc gap 13% low and 23% (31 cases, and 1 with no value). Over amorphous materials of all sorts, they were 1% high and 2% for 50 bond lengths, and 1% high and 13% for 53 coordination numbers. No formation energy or thermal conductivity was compared.", "properties": {"density": {"bar": "met", "least_change_taken_as_resolved": "12%"}, "Young's modulus": {"bar": "missed, with an error in a change of 21% (23% among films), against a bar of 11% and 64% for predicting no change", "least_change_taken_as_resolved": "26%"}, "refractive index": {"bar": "missed, with an error in a change of 4.1% among films, against a bar of 3.5% and 19% for predicting no change", "least_change_taken_as_resolved": "7%"}, "dielectric constant κ": {"bar": "missed, with an error in a change of 37% (45% among films), against a bar of 15% and 90% for predicting no change", "least_change_taken_as_resolved": "57%"}, "Tauc gap": {"bar": "missed, with an error in a change of 23%, against a bar of 9% and 39% for predicting no change", "least_change_taken_as_resolved": "26%"}, "mean bond length": {"bar": "missed, with an error in a change of 2.7% among films, against a bar of 2% and 22% for predicting no change", "least_change_taken_as_resolved": "4%"}, "mean coordination number": {"bar": "missed, with an error in a change of 13% (15% among films), against a bar of 10% and 69% for predicting no change", "least_change_taken_as_resolved": "17%"}}}, "atoms_in_the_cell": {"Hf": 7, "Lu": 1, "O": 73, "Ta": 23}, "density_g_per_cm3": 7.606, "youngs_modulus_gpa": 95.935, "mean_coordination": 5.806, "mean_bond_length_angstrom": 2.015, "formation_energy_ev_per_atom": -3.171, "bulk_modulus_gpa": 74.411, "shear_modulus_gpa": 37.325, "failures": [], "structure_from_the_learned_potential": {"cubic_cell_side_angstrom": 11.441, "positions_angstrom": {"Hf": [[9.291, 0.711, 1.935], [11.179, 1.565, 8.888], [10.17, 4.672, 6.237], [4.659, 7.17, 4.812], [4.666, 7.743, 8.571], [8.505, 10.889, 5.454], [4.226, 4.252, 11.007]], "Lu": [[0.564, 6.243, 1.182]], "O": [[1.538, 0.847, 9.476], [3.076, 2.513, 4.006], [8.588, 3.762, 9.978], [4.514, 5.796, 9.307], [9.819, 8.625, 8.389], [10.319, 7.443, 4.05], [10.611, 5.131, 8.31], [5.339, 2.343, 5.65], [3.839, 3.305, 9.027], [1.236, 7.783, 2.449], [0.749, 1.123, 3.812], [11.001, 5.866, 10.638], [11.065, 9.86, 3.327], [3.135, 3.689, 6.491], [7.861, 4.379, 1.122], [8.537, 8.789, 5.667], [1.608, 1.573, 6.313], [8.148, 6.371, 8.6], [3.677, 11.441, 5.294], [9.104, 5.097, 4.444], [7.155, 0.163, 9.965], [2.82, 10.926, 2.288], [1.849, 9.848, 4.281], [5.494, 5.787, 0.354], [9.958, 10.013, 10.614], [8.165, 1.531, 0.575], [7.538, 1.02, 5.984], [6.374, 7.926, 7.615], [5.894, 4.338, 7.186], [10.695, 11.055, 8.336], [4.194, 3.919, 1.558], [4.282, 9.147, 5.592], [8.44, 3.664, 6.561], [8.601, 10.244, 1.283], [0.477, 8.274, 6.461], [5.569, 10.779, 3.346], [10.4, 7.88, 0.94], [2.061, 5.585, 8.201], [4.867, 9.957, 8.332], [2.304, 7.264, 4.855], [0.53, 5.665, 6.094], [6.855, 2.134, 8.499], [0.524, 3.236, 9.758], [9.229, 2.474, 2.908], [2.949, 8.373, 7.689], [11.038, 3.439, 4.85], [8.154, 11.225, 3.431], [7.524, 8.589, 3.533], [7.251, 8.157, 1.118], [6.576, 6.793, 5.095], [5.006, 8.452, 10.387], [4.269, 5.411, 3.985], [7.644, 9.23, 9.951], [1.708, 10.506, 7.422], [9.331, 1.223, 9.606], [2.157, 5.256, 11.029], [10.511, 4.911, 1.856], [8.108, 10.274, 7.51], [1.705, 4.966, 2.509], [7.797, 6.126, 2.782], [5.926, 10.329, 0.762], [11.194, 0.333, 1.449], [5.927, 3.06, 10.844], [10.26, 0.233, 5.551], [3.964, 6.383, 6.667], [3.136, 2.472, 11.171], [10.763, 2.538, 7.234], [4.351, 0.082, 10.339], [8.505, 6.636, 11.086], [4.376, 8.377, 3.182], [9.054, 6.58, 6.359], [0.904, 8.439, 9.447], [3.773, 0.88, 7.65]], "Ta": [[4.198, 4.689, 7.695], [8.389, 7.049, 4.511], [8.245, 8.04, 7.459], [6.982, 9.882, 2.383], [0.946, 5.0, 9.626], [3.534, 10.338, 7.041], [9.04, 4.323, 2.66], [8.841, 10.735, 9.23], [11.419, 1.762, 5.507], [7.145, 6.181, 0.961], [0.577, 8.285, 4.037], [0.268, 9.344, 8.093], [1.831, 6.858, 6.622], [6.932, 2.643, 6.749], [9.008, 8.677, 0.152], [3.232, 4.185, 3.062], [3.52, 1.938, 5.768], [0.961, 11.097, 2.768], [3.841, 10.082, 3.746], [9.279, 5.434, 9.66], [3.268, 1.451, 9.646], [5.726, 10.186, 10.378], [7.466, 2.184, 10.372]]}}, "structure_relaxed_by_dft": {"cubic_cell_side_angstrom": 11.382, "positions_angstrom": {"Hf": [[9.338, 0.574, 2.05], [0.046, 1.519, 8.456], [10.156, 4.778, 6.198], [4.909, 7.158, 4.724], [4.782, 7.651, 8.879], [8.528, 10.731, 5.53], [4.39, 4.122, 10.937]], "Lu": [[0.633, 6.133, 1.42]], "O": [[1.615, 0.699, 9.464], [3.288, 2.465, 4.086], [8.778, 3.78, 10.017], [4.611, 5.659, 9.227], [9.83, 8.69, 8.437], [9.409, 8.222, 3.658], [10.71, 5.145, 8.285], [5.245, 2.036, 5.868], [3.964, 3.194, 8.962], [0.633, 7.391, 3.137], [1.024, 1.366, 3.819], [11.118, 5.77, 10.695], [10.774, 10.369, 2.92], [3.015, 3.492, 6.551], [8.081, 4.28, 1.194], [7.806, 8.732, 5.671], [1.328, 1.453, 6.56], [8.273, 6.353, 8.549], [3.42, 11.202, 5.325], [9.46, 5.527, 4.363], [7.304, 0.202, 9.835], [2.853, 10.993, 2.151], [1.517, 9.94, 3.914], [5.663, 5.664, 0.299], [10.053, 10.049, 10.654], [8.385, 1.403, 0.537], [7.584, 0.984, 6.001], [6.341, 7.736, 7.752], [5.79, 4.269, 6.972], [10.727, 10.974, 8.017], [4.457, 3.752, 1.553], [4.236, 8.986, 5.582], [8.336, 3.803, 6.048], [8.609, 10.093, 1.385], [10.36, 9.544, 5.77], [5.334, 10.455, 3.255], [10.608, 7.898, 0.886], [2.191, 5.456, 8.205], [5.03, 9.878, 8.405], [0.998, 8.229, 5.718], [0.695, 5.566, 5.972], [7.219, 2.343, 8.392], [0.754, 3.119, 9.517], [9.02, 2.336, 3.006], [3.196, 8.227, 7.834], [10.794, 3.586, 4.561], [7.962, 10.857, 3.563], [6.504, 8.112, 3.617], [7.443, 7.992, 1.309], [6.59, 6.364, 5.426], [5.1, 8.484, 10.606], [4.45, 5.432, 3.862], [7.747, 9.169, 9.963], [1.723, 10.181, 7.393], [9.578, 1.231, 9.388], [2.374, 5.125, 10.972], [10.594, 4.689, 1.908], [8.111, 10.184, 7.535], [1.94, 4.815, 2.51], [7.632, 5.808, 2.961], [6.131, 10.325, 0.829], [11.216, 0.848, 1.351], [6.099, 2.935, 10.763], [10.053, 0.633, 5.114], [3.72, 6.231, 6.334], [3.187, 2.431, 11.167], [10.648, 2.794, 7.019], [4.501, 0.123, 10.353], [8.62, 6.602, 11.11], [3.738, 8.161, 3.265], [9.2, 6.828, 6.315], [0.725, 7.603, 8.128], [3.708, 0.695, 7.67]], "Ta": [[4.128, 4.626, 7.583], [8.131, 7.008, 4.553], [8.163, 8.078, 7.495], [6.902, 9.631, 2.472], [1.079, 4.901, 9.633], [3.613, 10.087, 7.115], [9.164, 4.215, 2.875], [9.051, 10.703, 9.192], [11.29, 1.952, 5.319], [7.278, 5.994, 1.048], [11.23, 8.765, 4.02], [0.065, 9.238, 7.338], [1.811, 6.793, 6.746], [6.986, 2.657, 6.622], [9.101, 8.633, 0.214], [3.49, 4.07, 3.053], [3.425, 1.744, 5.868], [1.042, 0.033, 2.562], [3.574, 9.944, 3.705], [9.406, 5.461, 9.663], [3.317, 1.398, 9.648], [5.895, 10.201, 10.364], [7.715, 2.16, 10.322]]}}, "run_times": ["melt and quench on the learned potential PET-MAD-S 1.6 (with VASP's single points, to correct its pressure), 6 runs (100 to 104 atoms): 5,385 to 6,778 s each on 4 vCPUs (AMD EPYC).", "r²SCAN+rVV10 relaxation in VASP, 6 runs (100 to 104 atoms): 1,382 to 7,716 s each on 16 vCPUs (AMD EPYC, Intel Xeon).", "r²SCAN response to a field in VASP, 4 runs (100 to 103 atoms): 2,405 to 3,937 s each on 16 vCPUs (AMD EPYC).", "r²SCAN+rVV10 force constants in VASP, 4 runs (100 to 103 atoms): 575 to 1,331 s each on 16 vCPUs (AMD EPYC, Intel Xeon).", "r²SCAN+rVV10 elastic constants in VASP, 6 runs (100 to 104 atoms): 1,142 to 3,613 s each on 16 vCPUs (AMD EPYC).", "HSE06 levels in VASP, 4 runs (100 to 103 atoms): 374 to 619 s each on 16 vCPUs (AMD EPYC).", "r²SCAN optical spectrum in VASP, 4 runs (100 to 103 atoms): 543 to 1,059 s each on 16 vCPUs (AMD EPYC, Intel Xeon)."]}